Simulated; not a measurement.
{"formula": "V2Mn3Ru3", "space_group": "R3m", "property": "orbital make-up of the electronic states", "method": {"name": "r²SCAN, with Löwdin's projections of the states", "program": "our DFT code", "known_error": "In our tests on 61 crystals, our DFT code and VASP agreed within 0.05 eV on a centre and 1 point on a share nine times in ten, but another choice of orbitals often changes a share by 10 to 60% of itself, and typically moves a centre by 0.1 eV, or by 0.3 for an early metal's d and 0.7 for a metal's p."}, "notes": ["Our DFT code projects the states on free atoms' orbitals, made orthogonal by Löwdin's method, and our own script averages over energy, so counts and shares are approximate.", "A shell's centre is the mean energy of the middle 80% of its filled states, over all its element's atoms, and its marks are the means around their 10% and 90% points. Its count includes its share of the bonds, so a formally empty shell has one too.", "Energies are from the Fermi level, and states are counted down to −12 eV, or −17 for V 3d. A shell may have gaps between its marks, so its centre is a mean and needn't be a level. Weight in a distant band can pull a mark far out, and the centre too.", "Densities of states are of both spins, and are converged to about 5%, except beside narrow peaks and in dips. Those at the Fermi level are averaged over about 0.1 eV, so beside a steep edge they take in its tail.", "The rest of the states lies in shells that aren't named, such as most elements' outer s, or in no orbital, as between the atoms. Most metals' empty p shells aren't projected on, so their neighbours' counts and shares take in part of that weight.", "The remaining notes are on the crystal's structure and ground state.", "r²SCAN can give a metal moments that are too large, or that the real one lacks, and can choose the wrong order.", "r²SCAN's large moments on Mn made several metals' volumes over 5% too large in our tests."], "structure": {"cell": {"a": 4.241, "c": 20.76}, "sites": [["V", "3a", 0, 0, 0], ["V", "3a", 0, 0, 0.5023], ["Mn", "3a", 0, 0, 0.1253], ["Mn", "3a", 0, 0, 0.2511], ["Mn", "3a", 0, 0, 0.7524], ["Ru", "3a", 0, 0, 0.3784], ["Ru", "3a", 0, 0, 0.6281], ["Ru", "3a", 0, 0, 0.8757]], "relaxed_in": "r²SCAN", "starting_structure": "a calculated one from the Alexandria database"}, "values": {"filled_shells": {"V 3d": {"electrons_per_atom": 3.8, "centre_eV": -2.5, "lower_mark_eV": -4.7, "upper_mark_eV": -0.7}, "Mn 3d": {"electrons_per_atom": 5.6, "centre_eV": -3.16, "lower_mark_eV": -4.8, "upper_mark_eV": -1.1}, "Ru 4d": {"electrons_per_atom": 7.4, "centre_eV": -3.0, "lower_mark_eV": -4.9, "upper_mark_eV": -1.0}}, "states_at_the_fermi_level_per_eV_per_atom": 0.57, "mean_states_per_eV_per_atom_in_ranges_from_the_fermi_level": {"−1.5 to 0 eV": 0.85, "−0.3 to 0 eV": 0.41, "0 to 0.3 eV": 0.91, "0 to 1.5 eV": 1.25}, "shares_at_the_fermi_level_percent": {"Mn 3d": 33, "Ru 4d": 31, "V 3d": 25, "the rest": 11}, "states_at_the_fermi_level_per_eV_per_atom_of_its_element": {"V 3d": 0.58, "Mn 3d": 0.5, "Ru 4d": 0.48}}, "ground_state": {"method": "r²SCAN", "program": "our DFT code", "energy_above_hull_meV_per_atom": 39, "magnetic_order": "ferrimagnetic"}, "notes_on_the_results": {"notes": ["Within 1.5 eV of the Fermi level the density of states, per eV and atom and averaged over about 0.1 eV, is highest (2.06) at +1.45 eV. Within 1.5 eV of the Fermi level it is lowest (0.37) at −0.15 eV."]}, "run_times": {"this_property": ["Our DFT code, r²SCAN single point with density of states (8 atoms, 10×10×10 k-mesh, 18×18×18 k-mesh for the density of states, spin-polarised): 2.2 min on 16 vCPUs (AMD EPYC)."]}}